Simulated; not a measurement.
{"formula": "SrRh6As4", "space_group": "P-6m2", "property": "Bader charges", "method": {"name": "r²SCAN, with Bader's analysis of the density", "program": "our DFT code", "known_error": "In our tests on over 100 crystals, our DFT code's and VASP's mean charges of an element differed by 0.01 e in the median, and by about 0.3 e at most, in perchlorates, where our DFT code's match a calculation with all the electrons."}, "notes": ["Sites are numbered by element in the order of the structure's list, and are given only where an element's atoms differ by 0.05 e or more.", "A Bader charge is not an oxidation state: in a salt it's usually smaller, and in an alloy it also counts how the atoms share the space.", "Our own script averages the atoms' charges, and gives any maximum of the density on a bond between two like atoms of a non-metal or metalloid to those atoms.", "Electrons between the atoms, as in an electride, count as an atom's unless the density has a maximum there."], "values": {"mean_charges_e": {"Sr": 1.36, "Rh": -0.18, "As": -0.07}, "charges_of_unlike_sites_e": {"Rh1": -0.1, "Rh2": -0.26, "As1": 0.13, "As2": -0.13}, "mean_basin_volumes_Å3": {"Sr": 15.9, "Rh": 16.1, "As": 15.5}}, "structure": {"cell": {"a": 7.242, "c": 3.837}, "sites": [["Sr", "1a", 0, 0, 0], ["Rh", "3j", 0.5347, 0.4653, 0], ["Rh", "3k", 0.2022, 0.7978, 0.5], ["As", "1c", "1/3", "2/3", 0], ["As", "3k", 0.8092, 0.1908, 0.5]], "relaxed_in": "r²SCAN", "starting_structure": "a measured one from the Crystallography Open Database"}, "ground_state": {"method": "r²SCAN", "program": "our DFT code", "energy_above_hull_meV_per_atom": 15, "magnetic_order": "none"}, "run_times": {"this_property": ["Our DFT code, r²SCAN single point with Bader charges (11 atoms, 637 k-points): 44 s on 4 vCPUs (AMD EPYC)."]}}